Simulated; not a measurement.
{"material": "amorphous SiO₂/largely crystalline HfO₂ with an oxide layer of 50% Lu and 50% Y", "family": "dipole layers between amorphous silica and largely crystalline hafnia", "design": {"dopant": "Lu", "codopant": "Y", "share": 50}, "added_cations_1e14_per_cm2": {"Lu": 3.63, "Y": 3.63}, "method": "Learned potentials made this structure. NEP89 quenched the two films, and PET-MAD relaxed them, and then, with every mass set to 25 u, melted the middle of the stack at 5000 K, held it at 3200 K for 4.5 ps, cooled it to 1400 K in 9 ps and then to 100 K, and relaxed it. r²SCAN at 500 eV (PAW, Γ point, dipole correction) then relaxed it for up to 12 steps, towards 0.12 eV/Å. Atoms tagged 0 stayed where the potentials put them, and those tagged 2 moved as one body. The undoped stacks' and crystalline oxides' values were calculated beforehand in the DFT code, with the same PAW files. A threshold shift is the vacuum step of a blank, which is the same stack with a layer of HfO₂, less this stack's.", "check_against_measurements": "This method missed its check: for six elements, differences between mean shifts were 0.32 V off, where 0.25 was allowed and predicting no change gives 0.44. That supports a large change's direction, and not its size. The other quantities are unchecked. No measured shift was compared for Lu. Measured with Y alone, in other stacks: −0.14 V for 0.1 nm of its oxide, and −0.22 V for 0.7 nm (Zheng et al., IEEE Transactions on Electron Devices, 2022).", "limits": "There is no silicon channel, gate metal or fixed charge, and the layer was put at the interface by hand. The potentials have no explicit long-range electrostatics. PET-MAD's energies favour large dipoles more than r²SCAN's do, so it probably exaggerates differences between layers. The slab's free faces can set its gap. The melt's height is fixed by an assumed volume for each oxide, which the added thickness mostly repeats.", "note": "This is one small glass. Its step scatters from glass to glass by 0.6 to 1.2 V, depending on the layer, so only the mean of many is a prediction. A state's shares are as the DFT code divides it among the atoms, and another division would give other shares.", "zero_of_the_shifts": "The blank only adds HfO₂ to HfO₂, which should shift nothing, yet its vacuum step lies 0.26 ± 0.05 V from that of the stack with no layer, for an unknown cause. So the zero of these shifts is unsure by about that much, and those from the blank were mostly more negative than the measured ones.", "threshold_shift_of_all_cells_V": {"mean": -0.373, "standard_error": 0.077, "cells": 128, "mean_from_the_stack_with_no_layer": -0.108}, "r2SCAN": {"vacuum_step_hafnia_less_silica_eV": -1.085, "slab_gap_eV": 4.4, "highest_filled_state_shares": {"Si": 0.02, "O": 0.94, "Hf": 0.0, "Y": 0.01, "Lu": 0.02}, "lowest_empty_state_shares": {"Si": 0.0, "O": 0.4, "Hf": 0.6, "Y": 0.0, "Lu": 0.0}, "threshold_shift_V": -0.997, "largest_force_left_eV_per_angstrom": 0.049, "dopants": {"Lu": {"effective_coordination_number": 4.87, "oxygen_bond_angstrom": 2.186, "share_of_its_oxygens_on_Si": 0.47, "share_of_its_oxygens_on_Hf": 0.53}, "Y": {"effective_coordination_number": 4.84, "oxygen_bond_angstrom": 2.217, "share_of_its_oxygens_on_Si": 0.53, "share_of_its_oxygens_on_Hf": 0.53}}, "Si_O_Si_bridges": 40, "oxygens_on_one_Si": 16, "O_O_bonds": 0}, "structure_from_the_learned_potentials": {"cell_angstrom": [10.5, 10.5, 29.0], "elements": "Si Si Si O O Si O Si O O O O O Si O Si O Si O O O Si O O Si O O O O O Si Si Si O Si Si O Si O O O O Si O Si O O O O O Si Si O O O Si Si O O O Si O O Si O O O O O O O O Hf O O O Hf O O O O O O O O O O O Hf Hf O O O O Hf O Hf Hf Hf Hf Hf O O O O Hf O Hf O Hf Hf O O O O Hf O O Hf O Hf Hf Hf O O Hf Hf O Hf Hf O O O O Hf O O O O O O O O O O O O O Y O O O O Y Y O O Lu Y O Lu Lu Lu O", "tags": "10000010011110101010001000001111110011000001101000111111111011110110100012221221221222211111122111212121121212221121112221122111221221211122122111111111111111111111", "positions_angstrom": [[3.345, 4.834, 11.086], [4.351, 6.326, 8.818], [2.448, 8.462, 7.97], [2.838, 4.144, 6.13], [7.627, 9.33, 5.272], [5.653, 1.527, 7.719], [5.268, 0.652, 9.034], [7.677, 0.293, 5.966], [6.146, 0.677, 6.4], [9.746, 3.521, 12.895], [8.739, 7.813, 12.521], [3.93, 6.185, 10.375], [3.073, 5.236, 12.642], [7.079, 5.138, 6.072], [8.791, 10.264, 11.962], [1.261, 4.443, 6.379], [1.187, 2.237, 9.542], [0.442, 7.311, 6.32], [4.334, 9.134, 10.706], [1.574, 8.473, 6.586], [0.241, 3.421, 5.578], [9.214, 2.897, 5.894], [8.409, 5.343, 12.002], [8.537, 1.519, 5.235], [8.112, 7.9, 5.902], [5.745, 7.101, 8.66], [7.882, 7.853, 7.523], [10.353, 6.924, 7.771], [9.833, 3.966, 10.184], [0.666, 0.099, 10.895], [10.483, 7.723, 9.252], [9.602, 10.346, 10.559], [8.816, 6.774, 11.306], [1.848, 4.512, 10.519], [7.291, 6.694, 8.512], [4.309, 4.074, 6.808], [4.278, 6.831, 14.884], [8.842, 9.289, 13.307], [3.362, 9.729, 8.318], [4.557, 2.524, 7.12], [8.149, 4.062, 5.51], [8.451, 0.153, 7.384], [8.473, 1.536, 8.252], [9.514, 8.993, 9.633], [4.037, 10.304, 9.659], [7.405, 5.312, 7.664], [1.476, 8.312, 9.251], [3.285, 7.091, 7.884], [7.002, 2.208, 8.322], [9.685, 7.836, 5.468], [4.764, 9.175, 12.32], [8.906, 3.801, 11.514], [10.277, 6.742, 10.55], [4.497, 3.731, 11.128], [7.622, 2.899, 11.41], [3.202, 8.063, 14.745], [1.688, 1.345, 10.827], [9.014, 1.091, 9.702], [3.47, 8.876, 13.345], [4.376, 4.826, 8.242], [1.803, 2.708, 16.315], [7.832, 6.776, 10.009], [1.822, 2.106, 12.217], [0.798, 3.793, 9.48], [0.984, 4.418, 7.999], [3.187, 0.912, 10.439], [5.324, 0.163, 12.57], [9.368, 2.627, 7.492], [1.685, 7.448, 14.857], [7.318, 6.586, 5.337], [1.026, 5.926, 5.742], [5.529, 4.662, 5.882], [1.21, 9.852, 19.543], [3.889, 6.471, 21.942], [6.376, 1.225, 23.701], [3.889, 9.971, 21.944], [6.752, 2.895, 19.732], [6.418, 6.472, 21.744], [1.171, 6.467, 21.765], [7.738, 4.636, 19.39], [6.375, 4.723, 23.699], [3.576, 1.217, 23.762], [5.278, 1.21, 20.089], [8.816, 8.219, 23.765], [1.13, 4.718, 23.722], [6.376, 8.228, 23.694], [9.145, 2.964, 21.95], [5.993, 3.407, 13.91], [6.768, 10.03, 19.648], [6.63, 6.487, 19.651], [5.325, 8.235, 20.098], [2.529, 4.857, 19.968], [5.278, 4.722, 20.137], [6.418, 9.978, 21.74], [2.427, 6.468, 23.345], [10.164, 9.442, 14.194], [1.341, 6.428, 19.576], [5.689, 3.109, 15.872], [10.263, 1.216, 22.245], [6.733, 9.914, 16.111], [7.668, 9.969, 23.329], [3.111, 9.11, 16.015], [1.172, 9.969, 21.764], [3.171, 2.693, 19.122], [9.826, 5.165, 15.634], [2.427, 2.967, 23.344], [7.826, 8.201, 19.766], [10.26, 4.716, 22.247], [7.822, 1.26, 19.544], [7.668, 6.469, 23.332], [2.427, 9.968, 23.345], [9.145, 9.967, 21.948], [10.391, 8.21, 20.049], [2.403, 8.149, 19.684], [6.42, 2.967, 21.742], [1.292, 3.1, 19.672], [0.296, 9.372, 17.729], [5.704, 8.298, 16.367], [7.668, 2.966, 23.331], [3.576, 8.218, 23.761], [5.007, 4.721, 22.226], [3.998, 4.619, 18.54], [6.021, 6.381, 16.274], [1.173, 2.963, 21.763], [3.891, 2.97, 21.946], [9.209, 8.138, 18.288], [4.286, 1.275, 18.146], [5.485, 10.082, 18.123], [5.006, 8.222, 22.223], [5.008, 1.221, 22.225], [5.717, 1.132, 16.143], [1.132, 8.22, 23.722], [8.814, 4.716, 23.763], [2.632, 6.153, 17.84], [10.261, 8.219, 22.247], [10.483, 4.676, 20.007], [0.456, 1.235, 20.004], [8.048, 9.652, 17.566], [1.132, 1.22, 23.722], [8.818, 1.215, 23.764], [5.554, 3.008, 18.115], [9.146, 6.468, 21.953], [3.574, 4.72, 23.76], [7.527, 3.812, 16.297], [1.881, 3.972, 15.26], [10.482, 6.494, 17.945], [7.787, 6.617, 17.612], [1.057, 1.429, 15.738], [3.971, 8.382, 18.169], [2.814, 10.462, 18.512], [6.895, 6.014, 14.545], [0.943, 3.401, 17.599], [5.702, 7.883, 12.477], [1.386, 3.861, 13.17], [5.718, 2.191, 12.029], [5.204, 6.406, 18.259], [7.613, 9.589, 14.354], [9.098, 4.775, 17.68], [5.232, 5.971, 13.098], [4.733, 4.775, 16.434], [8.33, 4.494, 14.387], [1.285, 5.873, 16.151], [1.002, 9.852, 15.718], [3.396, 2.37, 16.582]]}, "structure_after_r2SCAN": {"cell_angstrom": [10.5, 10.5, 29.0], "elements": "Si Si Si O O Si O Si O O O O O Si O Si O Si O O O Si O O Si O O O O O Si Si Si O Si Si O Si O O O O Si O Si O O O O O Si Si O O O Si Si O O O Si O O Si O O O O O O O O Hf O O O Hf O O O O O O O O O O O Hf Hf O O O O Hf O Hf Hf Hf Hf Hf O O O O Hf O Hf O Hf Hf O O O O Hf O O Hf O Hf Hf Hf O O Hf Hf O Hf Hf O O O O Hf O O O O O O O O O O O O O Y O O O O Y Y O O Lu Y O Lu Lu Lu O", "tags": "10000010011110101010001000001111110011000001101000111111111011110110100012221221221222211111122111212121121212221121112221122111221221211122122111111111111111111111", "positions_angstrom": [[3.34, 4.766, 11.03], [4.351, 6.326, 8.818], [2.448, 8.462, 7.97], [2.838, 4.144, 6.13], [7.627, 9.33, 5.272], [5.653, 1.527, 7.719], [5.284, 0.652, 9.033], [7.677, 0.293, 5.966], [6.146, 0.677, 6.4], [9.697, 3.24, 12.676], [8.832, 7.724, 12.47], [3.921, 6.146, 10.367], [3.121, 5.117, 12.596], [7.079, 5.138, 6.072], [8.85, 10.208, 11.896], [1.261, 4.443, 6.379], [1.341, 2.201, 9.485], [0.442, 7.311, 6.32], [4.474, 8.984, 10.551], [1.574, 8.473, 6.586], [0.241, 3.421, 5.578], [9.214, 2.897, 5.894], [8.523, 5.234, 11.912], [8.537, 1.519, 5.235], [8.112, 7.9, 5.902], [5.745, 7.101, 8.66], [7.882, 7.853, 7.523], [10.353, 6.924, 7.771], [9.84, 3.861, 10.043], [0.714, 0.084, 10.834], [10.512, 7.701, 9.239], [9.655, 10.321, 10.504], [8.867, 6.694, 11.259], [1.808, 4.498, 10.517], [7.291, 6.694, 8.512], [4.309, 4.074, 6.808], [4.422, 6.7, 14.681], [8.957, 9.209, 13.203], [3.362, 9.729, 8.318], [4.557, 2.524, 7.12], [8.149, 4.062, 5.51], [8.451, 0.153, 7.384], [8.473, 1.536, 8.252], [9.544, 8.972, 9.586], [4.099, 10.232, 9.644], [7.405, 5.312, 7.664], [1.498, 8.295, 9.258], [3.285, 7.091, 7.884], [7.002, 2.208, 8.322], [9.685, 7.836, 5.468], [4.97, 9.01, 12.141], [8.879, 3.677, 11.335], [10.316, 6.684, 10.497], [4.478, 3.654, 10.978], [7.522, 2.921, 11.132], [3.366, 7.939, 14.524], [1.766, 1.301, 10.799], [9.06, 1.085, 9.68], [3.665, 8.757, 13.146], [4.376, 4.826, 8.242], [1.971, 2.616, 16.07], [7.852, 6.735, 9.996], [1.876, 2.108, 12.162], [0.838, 3.729, 9.44], [0.984, 4.418, 7.999], [3.264, 0.776, 10.525], [5.538, 0.0, 12.353], [9.368, 2.627, 7.492], [1.834, 7.359, 14.6], [7.318, 6.586, 5.337], [1.026, 5.926, 5.742], [5.529, 4.662, 5.882], [1.372, 9.738, 19.27], [4.086, 6.348, 21.659], [6.573, 1.102, 23.418], [4.086, 9.848, 21.661], [6.919, 2.758, 19.453], [6.615, 6.349, 21.461], [1.368, 6.344, 21.482], [7.916, 4.491, 19.092], [6.572, 4.6, 23.416], [3.773, 1.095, 23.479], [5.446, 1.092, 19.814], [9.013, 8.096, 23.482], [1.327, 4.595, 23.438], [6.573, 8.105, 23.411], [9.342, 2.842, 21.667], [6.075, 3.301, 13.678], [6.953, 9.882, 19.377], [6.82, 6.342, 19.377], [5.517, 8.118, 19.817], [2.703, 4.737, 19.696], [5.463, 4.588, 19.864], [6.615, 9.855, 21.457], [2.624, 6.346, 23.062], [10.31, 9.356, 14.028], [1.519, 6.311, 19.298], [5.814, 2.982, 15.644], [10.46, 1.093, 21.962], [6.845, 9.822, 15.965], [7.866, 9.847, 23.046], [3.282, 8.974, 15.799], [1.369, 9.847, 21.481], [3.326, 2.563, 18.872], [10.033, 4.976, 15.296], [2.624, 2.844, 23.061], [8.016, 8.041, 19.53], [10.457, 4.593, 21.964], [7.986, 1.13, 19.287], [7.865, 6.346, 23.048], [2.624, 9.846, 23.062], [9.342, 9.844, 21.665], [10.566, 8.079, 19.769], [2.566, 8.038, 19.429], [6.617, 2.845, 21.459], [1.462, 2.98, 19.401], [0.434, 9.267, 17.474], [5.856, 8.184, 16.135], [7.865, 2.843, 23.048], [3.773, 8.096, 23.478], [5.204, 4.598, 21.942], [4.173, 4.49, 18.282], [6.167, 6.276, 16.041], [1.37, 2.84, 21.48], [4.088, 2.847, 21.663], [9.371, 8.008, 18.033], [4.439, 1.146, 17.896], [5.638, 9.956, 17.877], [5.203, 8.1, 21.94], [5.205, 1.098, 21.942], [5.794, 1.011, 15.92], [1.329, 8.097, 23.439], [9.011, 4.593, 23.48], [2.806, 6.06, 17.582], [10.458, 8.096, 21.964], [10.658, 4.568, 19.715], [0.619, 1.116, 19.738], [8.179, 9.538, 17.405], [1.329, 1.097, 23.439], [9.015, 1.092, 23.48], [5.699, 2.887, 17.855], [9.343, 6.345, 21.67], [3.772, 4.597, 23.477], [7.691, 3.62, 16.076], [2.074, 3.881, 15.034], [10.651, 6.375, 17.644], [7.963, 6.487, 17.336], [1.223, 1.333, 15.505], [4.127, 8.249, 17.923], [2.959, 10.34, 18.232], [7.035, 5.866, 14.334], [1.094, 3.303, 17.34], [5.879, 7.698, 12.283], [1.311, 3.86, 13.041], [5.705, 2.071, 11.82], [5.374, 6.276, 18.014], [7.75, 9.509, 14.248], [9.298, 4.624, 17.411], [5.352, 5.779, 12.904], [4.891, 4.657, 16.194], [8.426, 4.312, 14.178], [1.467, 5.784, 15.906], [1.199, 9.746, 15.504], [3.554, 2.286, 16.355]]}, "run_times": ["melt and quench of 2 cells with the learned potential PET-MAD, 64 runs (164 atoms): 2,047 to 5,212 s each on 4 vCPUs (AMD EPYC, Intel Xeon).", "r²SCAN relaxation, 128 runs (164 atoms): 135 to 1,045 s each on 16 vCPUs (AMD EPYC, Intel Xeon).", "HSE06 single point, 4 runs (164 atoms): 810 to 1,024 s each on 16 vCPUs (Intel Xeon)."]}